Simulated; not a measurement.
{"material": "GaAs₀.₈₁₂₅P₀.₀₆₂₅Sb₀.₁₂₅/Ge on GaAs(110)", "family": "junctions between semiconductors of different families", "design": {"substrate": "GaAs", "face": "110", "first": "GaAs0.8125P0.0625Sb0.125", "second": "Ge"}, "junction": "GaAs₀.₈₁₂₅P₀.₀₆₂₅Sb₀.₁₂₅/Ge on GaAs(110)", "substrate": "GaAs", "face": "110", "method": "VASP. Each layer is strained to the substrate's lattice and relaxed in r²SCAN+rVV10. Its band edges are HSE06's, plus the shift that spin–orbit coupling gives the valence edge in r²SCAN. A superlattice of the two, relaxed in r²SCAN, lines them up. An alloy's conduction edge is the centre of its lowest unfolded valley. Its valence edge comes from the centre of its cell's three top levels, split again by the standard three-band formula, with its parents' calculated splitting under this strain and the cell's own strength of spin–orbit coupling.", "check_against_measurements": {"summary": "Against 14 measured junctions between families, the barrier for holes missed by 0.38 eV on average and by up to 0.75. Ten have germanium or its tin alloy as one side, six of them from one laboratory, and all ten steps came out too large in size. Only two join a III–V to a II–VI, and both came out about 0.2 eV too small. The other two, with silicon and copper chloride, came out 0.6 eV too small, and silicon-rich layers were left out of these rules after that was seen. Ten were measured on (001), where the offset depends on the interface's make-up, and all were calculated on (110). Barriers for electrons missed by 0.34 on average, their changes were no better than predicting none, and the gaps weren't scored.", "properties": {"barrier for holes": {"bar": "missed, with values 0.38 eV off on average against a bar of 0.34, though its error in a change is 0.17 where predicting no change has 0.49", "least_change_taken_as_resolved": "0.65 eV"}}, "failed": {"barrier for electrons": "an error in a change of 0.34 eV, against a bar of 0.17 and 0.33 for predicting no change"}}, "limits": "The atoms are at rest and the interfaces abrupt. Each layer is taken as coherent and uniform, whether or not it could be grown so. This method's gaps are mostly too small, by up to about 0.3 eV in cubic III–V compounds, 0.5 in cubic II–VI ones and 0.9 in ZnO, so it can close a narrow gap that is really open. Real interfaces between families mix and dope each other, which is left out. Against the centre of the top levels in cells of 256 atoms, in r²SCAN without spin–orbit coupling, an alloy's valence edge was mostly within 0.04 eV, but up to 0.12 too low in alloys of very unlike anions, whose highest, partly localised level lay up to 0.18 above it. The small cell also mixes the valleys, so the conduction edge can lie 0.3 eV above the cell's lowest level, and is then uncertain by about 0.1.", "definition": "A barrier is the step in energy that a carrier meets in passing from the first layer into the second, as the mean of the superlattice's two interfaces. For electrons it is the second layer's conduction edge less the first's, and for holes the first layer's valence edge less the second's.", "barriers_eV": {"HSE06": {"electrons": -0.026, "holes": -0.417}, "HSE06 with spin–orbit coupling": {"electrons": -0.026, "holes": -0.391}}, "alignment_as_calculated": "of type I, with both carriers in the second layer, though its smaller barrier is near enough to zero for the method's error to change the type", "first_layer": {"material": "GaAs0.8125P0.0625Sb0.125", "cell": "one special quasirandom structure of 32 atoms", "unstrained_a_by_Vegards_law_A": 5.695, "mean_strain_in_plane_percent": -0.77, "strain_along_growth_axis_percent": 0.47, "mean_tensile_stress_in_plane_GPa": -1.3, "mean_bond_lengths_A": {"Ga–As": 2.446, "Ga–P": 2.39, "Ga–Sb": 2.57}, "band_gap_eV": {"HSE06": 1.25, "HSE06 with spin–orbit coupling": 1.129}, "HSE06_valleys_above_conduction_edge_eV": {"Γ": [0.0], "L": [0.37, 0.36, 0.23, 0.24], "Δ": [0.56, 0.57, 0.48], "X": [0.62, 0.63, 0.53]}, "splitting_of_top_two_valence_bands_from_its_parents_under_this_strain_eV": 0.058, "small_cells_own_highest_level_above_the_valence_edge_eV": 0.01, "structure_before_relaxing": {"cell_A": [[7.992, 0.0, 0.0], [0.0, 11.302, 0.0], [0.0, 0.0, 8.092]], "symbols": ["Ga", "As", "Ga", "As", "Ga", "As", "Ga", "As", "Ga", "As", "Ga", "As", "Ga", "As", "Ga", "As", "Ga", "As", "Ga", "P", "Ga", "As", "Ga", "As", "Ga", "As", "Ga", "Sb", "Ga", "Sb", "Ga", "As"], "positions_A": [[0.0, 0.0, 1.011], [0.0, 1.413, 3.034], [1.998, 2.826, 3.034], [1.998, 4.238, 1.011], [0.0, 0.0, 5.057], [0.0, 1.413, 7.08], [1.998, 2.826, 7.08], [1.998, 4.238, 5.057], [0.0, 5.651, 1.011], [0.0, 7.064, 3.034], [1.998, 8.476, 3.034], [1.998, 9.889, 1.011], [0.0, 5.651, 5.057], [0.0, 7.064, 7.08], [1.998, 8.476, 7.08], [1.998, 9.889, 5.057], [3.996, 0.0, 1.011], [3.996, 1.413, 3.034], [5.994, 2.826, 3.034], [5.994, 4.238, 1.011], [3.996, 0.0, 5.057], [3.996, 1.413, 7.08], [5.994, 2.826, 7.08], [5.994, 4.238, 5.057], [3.996, 5.651, 1.011], [3.996, 7.064, 3.034], [5.994, 8.476, 3.034], [5.994, 9.889, 1.011], [3.996, 5.651, 5.057], [3.996, 7.064, 7.08], [5.994, 8.476, 7.08], [5.994, 9.889, 5.057]]}, "structure_after_relaxing": {"cell_A": [[7.992, 0.0, 0.0], [0.0, 11.302, 0.0], [0.0, 0.0, 8.092]], "symbols": ["Ga", "As", "Ga", "As", "Ga", "As", "Ga", "As", "Ga", "As", "Ga", "As", "Ga", "As", "Ga", "As", "Ga", "As", "Ga", "P", "Ga", "As", "Ga", "As", "Ga", "As", "Ga", "Sb", "Ga", "Sb", "Ga", "As"], "positions_A": [[0.082, 0.109, 1.025], [0.007, 1.448, 3.042], [1.984, 2.833, 3.047], [1.986, 4.213, 1.027], [-0.002, 0.039, 5.038], [0.008, 1.445, 7.07], [1.997, 2.853, 7.069], [1.982, 4.208, 5.043], [-0.045, 5.615, 1.019], [0.007, 7.019, 3.045], [1.992, 8.466, 3.033], [1.977, 9.911, 1.031], [0.012, 5.631, 5.056], [0.015, 7.021, 7.074], [1.912, 8.551, 7.087], [1.982, 9.909, 5.042], [3.905, 0.084, 1.011], [3.988, 1.446, 3.042], [6.008, 2.847, 2.991], [6.011, 4.206, 1.03], [3.997, 0.02, 5.057], [3.987, 1.446, 7.073], [5.994, 2.863, 7.129], [6.01, 4.203, 5.046], [4.048, 5.542, 1.096], [3.986, 7.017, 3.043], [5.994, 8.399, 3.119], [6.005, 9.905, 1.025], [3.985, 5.556, 4.974], [3.99, 7.027, 7.075], [6.09, 8.484, 6.982], [6.009, 9.912, 5.032]]}}, "second_layer": {"material": "Ge", "cell": "four atoms", "unstrained_a_by_Vegards_law_A": 5.65, "mean_strain_in_plane_percent": 0.02, "strain_along_growth_axis_percent": 0.04, "mean_tensile_stress_in_plane_GPa": -0.0, "mean_bond_lengths_A": {"Ge–Ge": 2.447}, "band_gap_eV": {"HSE06": 0.806, "HSE06 with spin–orbit coupling": 0.711}, "HSE06_valleys_above_conduction_edge_eV": {"L": [0.0, 0.0, -0.0, -0.0], "Γ": [0.08], "Δ": [0.24, 0.24, 0.24], "X": [0.44, 0.44, 0.44]}, "r2SCAN_splitting_of_top_two_valence_bands_eV": 0.002, "structure_before_relaxing": {"cell_A": [[3.996, 0.0, 0.0], [0.0, 5.651, 0.0], [0.0, 0.0, 3.995]], "symbols": ["Ge", "Ge", "Ge", "Ge"], "positions_A": [[0.0, 0.0, 0.999], [0.0, 1.413, 2.996], [1.998, 2.826, 2.996], [1.998, 4.238, 0.999]]}, "structure_after_relaxing": {"cell_A": [[3.996, 0.0, 0.0], [0.0, 5.651, 0.0], [0.0, 0.0, 3.997]], "symbols": ["Ge", "Ge", "Ge", "Ge"], "positions_A": [[0.0, 0.0, 0.999], [-0.0, 1.413, 2.998], [1.998, 2.826, 2.998], [1.998, 4.238, 0.999]]}}, "superlattice_before_relaxing": {"cell_A": [[7.992, 0.0, 0.0], [0.0, 11.302, 0.0], [0.0, 0.0, 32.172]], "symbols": ["Ga", "As", "Ga", "As", "Ga", "As", "Ga", "As", "Ga", "As", "Ga", "As", "Ga", "As", "Ga", "As", "Ga", "As", "Ga", "P", "Ga", "As", "Ga", "As", "Ga", "As", "Ga", "Sb", "Ga", "Sb", "Ga", "As", "Ga", "As", "Ga", "As", "Ga", "As", "Ga", "As", "Ga", "As", "Ga", "As", "Ga", "As", "Ga", "As", "Ga", "As", "Ga", "P", "Ga", "As", "Ga", "As", "Ga", "As", "Ga", "Sb", "Ga", "Sb", "Ga", "As", "Ge", "Ge", "Ge", "Ge", "Ge", "Ge", "Ge", "Ge", "Ge", "Ge", "Ge", "Ge", "Ge", "Ge", "Ge", "Ge", "Ge", "Ge", "Ge", "Ge", "Ge", "Ge", "Ge", "Ge", "Ge", "Ge", "Ge", "Ge", "Ge", "Ge", "Ge", "Ge", "Ge", "Ge", "Ge", "Ge", "Ge", "Ge", "Ge", "Ge", "Ge", "Ge", "Ge", "Ge", "Ge", "Ge", "Ge", "Ge", "Ge", "Ge", "Ge", "Ge", "Ge", "Ge", "Ge", "Ge", "Ge", "Ge", "Ge", "Ge", "Ge", "Ge", "Ge", "Ge"], "positions_A": [[0.082, 0.109, 1.025], [0.007, 1.448, 3.042], [1.984, 2.833, 3.047], [1.986, 4.213, 1.027], [7.99, 0.039, 5.038], [0.008, 1.445, 7.07], [1.997, 2.853, 7.069], [1.982, 4.208, 5.043], [7.947, 5.615, 1.019], [0.007, 7.019, 3.045], [1.992, 8.466, 3.033], [1.977, 9.911, 1.031], [0.012, 5.631, 5.056], [0.015, 7.021, 7.074], [1.912, 8.551, 7.087], [1.982, 9.909, 5.042], [3.905, 0.084, 1.011], [3.988, 1.446, 3.042], [6.008, 2.847, 2.991], [6.011, 4.206, 1.03], [3.997, 0.02, 5.057], [3.987, 1.446, 7.073], [5.994, 2.863, 7.129], [6.01, 4.203, 5.046], [4.048, 5.542, 1.096], [3.986, 7.017, 3.043], [5.994, 8.399, 3.119], [6.005, 9.905, 1.025], [3.985, 5.556, 4.974], [3.99, 7.027, 7.075], [6.09, 8.484, 6.982], [6.009, 9.912, 5.032], [0.082, 0.109, 9.118], [0.007, 1.448, 11.135], [1.984, 2.833, 11.139], [1.986, 4.213, 9.119], [7.99, 0.039, 13.13], [0.008, 1.445, 15.163], [1.997, 2.853, 15.161], [1.982, 4.208, 13.135], [7.947, 5.615, 9.111], [0.007, 7.019, 11.137], [1.992, 8.466, 11.125], [1.977, 9.911, 9.123], [0.012, 5.631, 13.148], [0.015, 7.021, 15.167], [1.912, 8.551, 15.18], [1.982, 9.909, 13.135], [3.905, 0.084, 9.103], [3.988, 1.446, 11.134], [6.008, 2.847, 11.084], [6.011, 4.206, 9.122], [3.997, 0.02, 13.149], [3.987, 1.446, 15.165], [5.994, 2.863, 15.221], [6.01, 4.203, 13.138], [4.048, 5.542, 9.188], [3.986, 7.017, 11.135], [5.994, 8.399, 11.211], [6.005, 9.905, 9.117], [3.985, 5.556, 13.066], [3.99, 7.027, 15.167], [6.09, 8.484, 15.074], [6.009, 9.912, 13.124], [0.0, 0.0, 17.183], [0.0, 1.413, 19.182], [1.998, 2.826, 19.182], [1.998, 4.238, 17.183], [0.0, 0.0, 21.18], [0.0, 1.413, 23.179], [1.998, 2.826, 23.179], [1.998, 4.238, 21.18], [0.0, 0.0, 25.177], [0.0, 1.413, 27.176], [1.998, 2.826, 27.176], [1.998, 4.238, 25.177], [0.0, 0.0, 29.174], [0.0, 1.413, 31.172], [1.998, 2.826, 31.172], [1.998, 4.238, 29.174], [0.0, 5.651, 17.183], [0.0, 7.064, 19.182], [1.998, 8.477, 19.182], [1.998, 9.889, 17.183], [0.0, 5.651, 21.18], [0.0, 7.064, 23.179], [1.998, 8.477, 23.179], [1.998, 9.889, 21.18], [0.0, 5.651, 25.177], [0.0, 7.064, 27.176], [1.998, 8.477, 27.176], [1.998, 9.889, 25.177], [0.0, 5.651, 29.174], [0.0, 7.064, 31.172], [1.998, 8.477, 31.172], [1.998, 9.889, 29.174], [3.996, 0.0, 17.183], [3.996, 1.413, 19.182], [5.994, 2.826, 19.182], [5.994, 4.238, 17.183], [3.996, 0.0, 21.18], [3.996, 1.413, 23.179], [5.994, 2.826, 23.179], [5.994, 4.238, 21.18], [3.996, 0.0, 25.177], [3.996, 1.413, 27.176], [5.994, 2.826, 27.176], [5.994, 4.238, 25.177], [3.996, 0.0, 29.174], [3.996, 1.413, 31.172], [5.994, 2.826, 31.172], [5.994, 4.238, 29.174], [3.996, 5.651, 17.183], [3.996, 7.064, 19.182], [5.994, 8.477, 19.182], [5.994, 9.889, 17.183], [3.996, 5.651, 21.18], [3.996, 7.064, 23.179], [5.994, 8.477, 23.179], [5.994, 9.889, 21.18], [3.996, 5.651, 25.177], [3.996, 7.064, 27.176], [5.994, 8.477, 27.176], [5.994, 9.889, 25.177], [3.996, 5.651, 29.174], [3.996, 7.064, 31.172], [5.994, 8.477, 31.172], [5.994, 9.889, 29.174]]}, "superlattice_after_relaxing": {"cell_A": [[7.992, 0.0, 0.0], [0.0, 11.302, 0.0], [0.0, 0.0, 32.172]], "symbols": ["Ga", "As", "Ga", "As", "Ga", "As", "Ga", "As", "Ga", "As", "Ga", "As", "Ga", "As", "Ga", "As", "Ga", "As", "Ga", "P", "Ga", "As", "Ga", "As", "Ga", "As", "Ga", "Sb", "Ga", "Sb", "Ga", "As", "Ga", "As", "Ga", "As", "Ga", "As", "Ga", "As", "Ga", "As", "Ga", "As", "Ga", "As", "Ga", "As", "Ga", "As", "Ga", "P", "Ga", "As", "Ga", "As", "Ga", "As", "Ga", "Sb", "Ga", "Sb", "Ga", "As", "Ge", "Ge", "Ge", "Ge", "Ge", "Ge", "Ge", "Ge", "Ge", "Ge", "Ge", "Ge", "Ge", "Ge", "Ge", "Ge", "Ge", "Ge", "Ge", "Ge", "Ge", "Ge", "Ge", "Ge", "Ge", "Ge", "Ge", "Ge", "Ge", "Ge", "Ge", "Ge", "Ge", "Ge", "Ge", "Ge", "Ge", "Ge", "Ge", "Ge", "Ge", "Ge", "Ge", "Ge", "Ge", "Ge", "Ge", "Ge", "Ge", "Ge", "Ge", "Ge", "Ge", "Ge", "Ge", "Ge", "Ge", "Ge", "Ge", "Ge", "Ge", "Ge", "Ge", "Ge"], "positions_A": [[0.096, 0.041, 0.994], [0.006, 1.364, 3.032], [1.99, 2.755, 3.032], [2.001, 4.21, 1.04], [7.99, -0.023, 5.044], [0.007, 1.373, 7.077], [1.998, 2.778, 7.063], [1.978, 4.13, 5.032], [7.938, 5.59, 1.005], [0.007, 6.941, 3.066], [1.995, 8.379, 3.051], [2.001, 9.832, 1.06], [0.009, 5.556, 5.067], [0.014, 6.95, 7.078], [1.911, 8.478, 7.073], [1.98, 9.844, 5.039], [3.899, 0.054, 1.014], [3.99, 1.365, 3.068], [6.001, 2.773, 2.985], [5.992, 4.19, 1.05], [3.997, -0.053, 5.074], [3.987, 1.371, 7.082], [5.993, 2.788, 7.116], [6.011, 4.126, 5.037], [4.051, 5.593, 0.975], [3.988, 6.94, 3.025], [5.995, 8.318, 3.121], [5.991, 9.845, 1.029], [3.985, 5.475, 4.953], [3.989, 6.953, 7.058], [6.091, 8.413, 6.977], [6.012, 9.846, 5.027], [0.079, 0.033, 9.121], [0.007, 1.385, 11.13], [1.987, 2.774, 11.131], [1.987, 4.144, 9.107], [7.989, -0.055, 13.105], [-0.001, 1.363, 15.134], [1.998, 2.79, 15.193], [1.981, 4.128, 13.146], [7.947, 5.54, 9.106], [0.009, 6.938, 11.133], [1.993, 8.384, 11.091], [1.975, 9.836, 9.104], [0.003, 5.555, 13.149], [-0.002, 7.025, 15.131], [1.901, 8.547, 15.166], [1.982, 9.826, 13.08], [3.904, 0.007, 9.105], [3.987, 1.379, 11.126], [6.005, 2.779, 11.042], [6.01, 4.138, 9.093], [3.997, -0.077, 13.117], [3.997, 1.36, 15.124], [5.993, 2.798, 15.161], [6.007, 4.125, 13.088], [4.048, 5.471, 9.179], [3.984, 6.933, 11.138], [5.994, 8.313, 11.221], [6.002, 9.824, 9.124], [3.988, 5.483, 13.086], [3.997, 7.039, 15.153], [6.09, 8.546, 15.209], [6.008, 9.824, 13.138], [-0.001, 0.072, 17.232], [0.001, 1.504, 19.208], [1.991, 2.905, 19.202], [1.983, 4.236, 17.161], [0.0, 0.061, 21.183], [0.001, 1.49, 23.177], [1.998, 2.906, 23.186], [2.002, 4.321, 21.192], [-0.001, 0.079, 25.176], [-0.002, 1.475, 27.184], [1.998, 2.881, 27.182], [1.998, 4.309, 25.191], [-0.002, 0.089, 29.201], [0.018, 1.48, 31.218], [1.998, 2.896, 31.134], [1.998, 4.322, 29.153], [0.001, 5.678, 17.195], [0.0, 7.147, 19.163], [1.998, 8.562, 19.169], [1.974, 9.949, 17.147], [0.001, 5.729, 21.167], [0.001, 7.137, 23.173], [1.999, 8.552, 23.194], [2.002, 9.956, 21.185], [0.002, 5.728, 25.178], [-0.002, 7.148, 27.172], [1.998, 8.562, 27.203], [1.998, 9.969, 25.193], [0.007, 5.725, 29.161], [0.004, 7.045, 31.208], [1.999, 8.476, 31.177], [1.998, 9.971, 29.22], [3.996, 0.028, 17.19], [3.996, 1.498, 19.162], [6.001, 2.907, 19.195], [6.009, 4.236, 17.146], [3.997, 0.075, 21.165], [3.996, 1.492, 23.17], [5.995, 2.906, 23.195], [5.991, 4.321, 21.193], [3.998, 0.078, 25.171], [3.998, 1.475, 27.183], [5.995, 2.892, 27.217], [5.995, 4.31, 25.209], [3.999, 0.09, 29.204], [3.978, 1.481, 31.226], [5.994, 2.886, 31.229], [5.994, 4.32, 29.218], [3.995, 5.601, 17.312], [3.996, 7.143, 19.204], [5.994, 8.561, 19.179], [6.017, 9.95, 17.171], [3.996, 5.738, 21.202], [3.996, 7.139, 23.198], [5.994, 8.549, 23.18], [5.991, 9.957, 21.184], [3.995, 5.724, 25.189], [3.999, 7.149, 27.173], [5.994, 8.566, 27.159], [5.995, 9.97, 25.164], [3.988, 5.724, 29.152], [3.992, 7.045, 31.19], [5.993, 8.42, 31.037], [5.994, 9.971, 29.157]]}, "run_times": ["r²SCAN+rVV10 relaxation of a strained layer in VASP, 2 runs (4 to 32 atoms): 121 to 1,671 s each on 16 vCPUs (AMD EPYC).", "r²SCAN and HSE06 levels of a strained layer in VASP, 2 runs (4 to 32 atoms): 413 to 1,914 s each on 16 vCPUs (AMD EPYC).", "r²SCAN levels of a strained layer, without and with spin–orbit coupling, in VASP, 2 runs (4 to 32 atoms): 45 to 780 s each on 16 vCPUs (AMD EPYC).", "r²SCAN relaxation of the superlattice in VASP (128 atoms): 2,602 s on 60 vCPUs (AMD EPYC)."]}